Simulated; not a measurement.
{"formula": "Rb2YScTe4", "space_group": "P2/m", "property": "refractive index and optical absorption", "method": {"name": "r²SCAN+rVV10 by independent particles, moved to HSE06's gap, without excitons, local fields, phonons or spin–orbit coupling", "program": "dft", "known_error": "In our tests on 54 crystals with direct gaps over 1.2 eV, it missed the refractive index measured below the gap by 3% on average, while Abbe numbers were about a quarter too high, and absorption near the edge was often only half the measured."}, "notes": ["If p, d or f levels of Te form a band edge, spin–orbit coupling mixes them, which can brighten a weak or forbidden transition, though not one that parity forbids, and can shrink the spread between polarisations.", "The onsets share the error of HSE06's gap. In our tests on 150 semiconductors to which it gave 1 to 4 eV, HSE06 missed the measured gap by 0.3 eV on average, and was up to about 1 eV too narrow in ionic ones.", "The remaining notes are on the crystal's structure and ground state.", "The gap in r²SCAN+rVV10 is typically 20 to 30% too narrow, by our tests.", "With spin–orbit coupling a gap in r²SCAN+rVV10 is usually too narrow, so it needn't be nearer the real one than the gap without."], "caution": "Some of these results are doubtful; see the notes after them.", "structure": {"cell": {"a": 7.622, "b": 4.396, "c": 8.789, "beta": 106.77}, "sites": [["Rb", "1a", 0, 0, 0], ["Rb", "1e", 0.5, 0.5, 0], ["Y", "1f", 0, 0.5, 0.5], ["Sc", "1g", 0.5, 0, 0.5], ["Te", "2m", 0.2433, 0, 0.6993], ["Te", "2n", 0.2786, 0.5, 0.306]], "relaxed_in": "r²SCAN+rVV10", "starting_structure": "a calculated one from the Alexandria database"}, "values": {"refractive_index_at_long_wavelengths": 2.54, "electronic_permittivity": 6.45, "refractive_index_at_589_nm": 2.94, "refractive_index_at_589_nm_by_polarisation": {"perpendicular to the ab plane": 2.66, "along a": 3.07, "along b": 3.07}, "birefringence_at_long_wavelengths": 0.185, "birefringence_at_589_nm": 0.411, "abbe_number": null, "onset_of_direct_absorption_at_1_per_μm_eV": 2.37, "onset_above_band_gap_eV": 0.6, "onset_of_direct_absorption_at_10_per_μm_eV": 2.57, "direct_absorption_at_589_nm_per_μm": 0.4, "efficiency_of_an_ideal_solar_cell_0.5_μm_thick_by_direct_absorption_percent": 14.1}, "ground_state": {"method": "r²SCAN+rVV10", "program": "dft", "energy_above_hull_meV_per_atom": 8, "magnetic_order": "none"}, "notes_on_the_results": {"notes": ["Every transition is moved up by 0.46 eV, which makes the least direct gap 1.77 eV, as in HSE06. That is also its band gap, to within 0.02 eV.", "The transition across r²SCAN+rVV10's least direct gap, at Γ, is weak: its Kane energy 2|p|²/m is 0.05 eV, as a mean over polarisations. That is summed over the 2 transitions within about 0.03 eV of the lowest. The first transition at that point whose mean Kane energy is 1 eV or more lies 0.62 eV higher.", "Direct absorption that is under 1 per μm, but can still matter in a thick piece, begins at the least direct gap of 1.77 eV.", "Some polarisation reaches 1 per μm at 2.11 eV, and at 2.66 eV all of them do, a spread of 0.55 eV. The first polarisation lies along b and the last perpendicular to the ab plane, 90° apart.", "Up to 9 eV, the mean ε₂, smoothed by 0.1 eV, has peaks of 8.6 at 3.0 eV, 7.0 at 4.3 eV and 7.0 at 5.3 eV.", "Light of 589 nm lies above the direct gap, so the index there is the real part of a complex one, which we haven't tested and which can change fast with the wavelength. The mean index rises by 0.6138 from 656 to 486 nm, for an Abbe number of 3.2, which doesn't count, since the crystal absorbs at or near those wavelengths.", "Sunlight (AM1.5G) offers 20.7 mA/cm² above the band gap of 1.76 eV, of which a film 500 nm thick on a mirror, with no reflection at its front, absorbs 10.6. With only the radiative loss of a perfect absorber with that gap, a film's efficiency would be 14.1%.", "Spin–orbit coupling, which is left out, narrows the least direct gap by 0.32 eV, and may move the onsets by as much. The absorption at 589 nm could then be much stronger. A solar cell's efficiency could be far from this one."]}, "run_times": {"this_property": ["HSE06 single point with band energies (8 atoms, 48 k-points, bands at 4 k-points): 17 s on 16 vCPUs (Intel Xeon).", "r²SCAN+rVV10 single point with independent-particle optics (8 atoms, 72 k-points, 36-point k-mesh for the optics, 111 bands, k·p interpolation between the k-points): 75 s on 4 vCPUs (Intel Xeon).", "r²SCAN+rVV10 single point with independent-particle optics (8 atoms, 72 k-points, 1 k-point for the optics, 24 empty bands): 36 s on 4 vCPUs (Intel Xeon).", "Together these used 12 vCPU-minutes."]}}